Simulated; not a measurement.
{"material": "amorphous SiO₂/largely crystalline HfO₂ with an oxide layer of 75% Pr and 25% Zr", "family": "dipole layers between amorphous silica and largely crystalline hafnia", "design": {"dopant": "Zr", "codopant": "Pr", "share": 75}, "added_cations_1e14_per_cm2": {"Pr": 5.44, "Zr": 1.81}, "method": "Learned potentials made this structure. NEP89 quenched the two films, and PET-MAD relaxed them, and then, with every mass set to 25 u, melted the middle of the stack at 5000 K, held it at 3200 K for 4.5 ps, cooled it to 1400 K in 9 ps and then to 100 K, and relaxed it. r²SCAN in our DFT code at 500 eV (PAW, Γ point, dipole correction) then relaxed it for up to 12 steps, towards 0.12 eV/Å. Atoms tagged 0 stayed where the potentials put them, and those tagged 2 moved as one body. The undoped stacks' and crystalline oxides' values were calculated beforehand in our DFT code, with the same PAW files. A threshold shift is the vacuum step of a blank, which is the same stack with a layer of HfO₂, less this stack's. The learned potential is poor for open 4f shells, so it melted La in place of Pr, and only the DFT relaxation tells the two apart. There Pr is trivalent, with its 4f electrons held in the core, so their levels are left out of the gap.", "check_against_measurements": "This method missed its check: for six elements, differences between mean shifts were 0.32 V off, where 0.25 was allowed and predicting no change gives 0.44. That supports a large change's direction, and not its size. The other quantities are unchecked. No measured shift was compared for Pr. No measured shift was compared for Zr.", "limits": "There is no silicon channel, gate metal or fixed charge, and the layer was put at the interface by hand. The potentials have no explicit long-range electrostatics. PET-MAD's energies favour large dipoles more than r²SCAN's do, so it probably exaggerates differences between layers. The slab's free faces can set its gap. The melt's height is fixed by an assumed volume for each oxide, which the added thickness mostly repeats.", "note": "This is one small glass. Its step scatters from glass to glass by 0.6 to 1.2 V, depending on the layer, so only the mean of many is a prediction. A state's shares are as our DFT code divides it among the atoms, and another division would give other shares.", "caution": "Some of these results are doubtful; see the notes after them.", "zero_of_the_shifts": "The blank only adds HfO₂ to HfO₂, which should shift nothing, yet its vacuum step lies 0.26 ± 0.05 V from that of the stack with no layer, for an unknown cause. So the zero of these shifts is unsure by about that much, and those from the blank were mostly more negative than the measured ones.", "threshold_shift_of_all_cells_V": {"mean": -0.411, "standard_error": 0.062, "cells": 128, "mean_from_the_stack_with_no_layer": -0.146}, "r2SCAN": {"vacuum_step_hafnia_less_silica_eV": -2.056, "slab_gap_eV": 3.903, "highest_filled_state_shares": {"O": 0.96, "Si": 0.03, "Hf": 0.0, "Pr": 0.01, "Zr": 0.0}, "lowest_empty_state_shares": {"O": 0.41, "Si": 0.0, "Hf": 0.54, "Pr": 0.02, "Zr": 0.03}, "threshold_shift_V": 0.686, "largest_force_left_eV_per_angstrom": 0.105, "dopants": {"Pr": {"effective_coordination_number": 5.27, "oxygen_bond_angstrom": 2.41, "share_of_its_oxygens_on_Si": 0.72, "share_of_its_oxygens_on_Hf": 0.4}, "Zr": {"effective_coordination_number": 5.8, "oxygen_bond_angstrom": 2.106, "share_of_its_oxygens_on_Si": 0.33, "share_of_its_oxygens_on_Hf": 0.67}}, "Si_O_Si_bridges": 39, "oxygens_on_one_Si": 19, "O_O_bonds": 0}, "structure_from_the_learned_potentials": {"cell_angstrom": [10.5, 10.5, 29.0], "elements": "O O Si O O O O Si Si O O Si O O O Si O O Si Si Si O O Si O O O Si O O Si Si O O O O O Si Si O O O Si Si O O Si O O Si O O O O O O O O O Si O Si Si O O O O Si Si O O Si Hf O O O Hf Hf O O O Hf O Hf O Hf Hf O O Hf Hf O O O O Hf O O O O Hf Hf O Hf Hf O O O O O O O O O Hf Hf Hf Hf O O O O O Hf O O Hf O O O O Hf O O O Hf Hf O O O Hf O O O Pr O O O O Pr Pr O O O Pr Pr O Zr O Pr O Zr O O O", "tags": "100010111010110001101101111100110011101101010001000101011110010100001000112212121111212222222122211212122112112211121222122111111112122211221221111111111111111111111", "positions_angstrom": [[1.391, 7.909, 14.316], [0.514, 7.755, 7.884], [7.578, 5.099, 5.922], [5.448, 2.96, 7.276], [3.514, 7.887, 10.352], [6.96, 9.418, 5.705], [4.716, 0.974, 15.843], [9.28, 4.815, 13.99], [2.958, 0.328, 9.468], [1.35, 4.02, 5.338], [3.061, 9.24, 16.48], [0.034, 3.964, 6.322], [1.853, 0.957, 10.457], [5.926, 8.532, 11.351], [3.249, 5.728, 5.568], [6.077, 6.374, 8.176], [7.47, 6.648, 5.348], [10.052, 6.089, 9.837], [7.136, 9.622, 11.536], [3.808, 7.034, 6.332], [6.325, 5.522, 13.664], [5.35, 9.007, 15.384], [5.039, 7.69, 5.503], [6.233, 1.479, 15.291], [9.668, 5.551, 12.566], [7.966, 9.903, 10.165], [7.624, 2.04, 9.986], [5.128, 4.885, 10.802], [6.71, 7.757, 7.609], [0.316, 5.029, 7.514], [7.9, 0.708, 9.152], [0.858, 2.359, 14.574], [4.504, 6.445, 7.706], [2.979, 3.756, 7.409], [6.425, 0.431, 12.106], [4.139, 10.292, 10.467], [9.554, 5.799, 15.225], [4.164, 3.02, 8.233], [0.185, 5.574, 11.273], [8.243, 9.084, 12.661], [4.05, 3.232, 5.085], [2.055, 6.082, 9.165], [5.555, 2.891, 5.67], [4.34, 8.922, 11.303], [9.461, 0.794, 8.516], [3.743, 1.508, 8.642], [9.966, 0.881, 6.986], [2.2, 2.858, 13.792], [0.534, 10.145, 6.674], [2.902, 4.169, 5.818], [2.411, 9.718, 8.413], [5.956, 5.884, 9.722], [6.595, 4.036, 5.158], [6.158, 5.472, 12.073], [0.008, 2.388, 6.71], [4.912, 5.271, 14.484], [5.712, 2.655, 14.357], [3.63, 5.505, 11.321], [0.443, 7.718, 17.737], [0.559, 6.25, 8.524], [9.084, 4.483, 5.756], [4.53, 9.939, 16.453], [1.488, 8.949, 7.328], [4.328, 3.954, 9.52], [8.576, 0.774, 6.176], [6.12, 1.372, 5.495], [6.996, 5.216, 7.457], [7.029, 0.372, 6.431], [2.655, 6.573, 10.582], [2.605, 8.134, 6.442], [6.599, 0.377, 8.055], [6.583, 7.89, 5.984], [1.652, 2.125, 18.38], [3.021, 9.134, 20.208], [6.56, 5.599, 23.907], [1.64, 0.351, 22.101], [4.355, 3.808, 19.743], [2.752, 9.098, 22.382], [8.337, 3.974, 18.329], [9.417, 3.849, 21.902], [3.118, 3.769, 18.011], [0.314, 7.174, 15.792], [8.141, 0.437, 18.436], [9.741, 3.922, 19.797], [4.117, 2.101, 23.871], [1.884, 9.159, 18.438], [0.165, 0.347, 23.488], [4.17, 0.351, 21.907], [9.366, 2.1, 23.862], [2.754, 2.1, 22.391], [8.001, 5.598, 22.379], [9.364, 5.603, 23.858], [6.561, 9.094, 23.907], [2.997, 2.212, 20.193], [1.308, 2.099, 23.915], [5.416, 0.345, 23.492], [4.168, 3.848, 21.907], [8.302, 7.215, 18.365], [0.356, 5.778, 19.78], [6.887, 3.846, 22.1], [4.433, 7.329, 19.812], [5.415, 7.345, 23.485], [0.573, 3.885, 18.228], [5.415, 3.846, 23.493], [8.003, 2.097, 22.384], [8.331, 5.578, 20.308], [3.048, 5.448, 20.122], [1.638, 3.848, 22.101], [7.269, 0.428, 14.618], [9.575, 8.821, 14.944], [9.415, 7.347, 21.896], [6.888, 0.347, 22.097], [0.393, 0.339, 18.003], [5.564, 5.57, 20.166], [7.124, 2.343, 18.538], [0.163, 3.848, 23.49], [7.038, 8.922, 18.505], [2.751, 5.6, 22.385], [1.307, 5.601, 23.909], [9.419, 0.352, 21.9], [2.948, 7.362, 18.433], [4.166, 7.346, 21.901], [6.56, 2.095, 23.911], [4.382, 0.257, 19.792], [8.31, 2.202, 20.249], [0.302, 2.064, 19.916], [9.653, 0.35, 19.809], [5.336, 10.088, 17.873], [5.802, 7.232, 18.237], [1.898, 5.91, 16.241], [5.801, 3.974, 18.191], [0.162, 7.348, 23.482], [8.312, 9.081, 20.203], [1.634, 7.349, 22.09], [4.118, 9.096, 23.857], [8.001, 9.097, 22.377], [6.994, 5.604, 18.759], [5.536, 1.941, 19.716], [6.885, 7.348, 22.09], [1.309, 9.095, 23.907], [9.709, 7.429, 19.773], [9.367, 9.099, 23.852], [4.116, 5.601, 23.862], [7.731, 9.144, 16.609], [0.212, 9.303, 12.982], [2.939, 0.474, 18.363], [7.151, 1.97, 16.547], [0.265, 0.881, 14.163], [5.072, 3.388, 11.638], [3.771, 3.478, 15.48], [3.667, 7.508, 14.592], [6.769, 6.985, 14.197], [1.333, 2.301, 16.152], [0.364, 9.129, 19.904], [9.266, 0.45, 16.232], [7.063, 2.515, 12.111], [0.909, 4.17, 11.169], [7.378, 8.802, 14.65], [5.58, 9.072, 20.08], [2.729, 2.896, 11.363], [7.664, 4.519, 13.922], [1.857, 5.537, 18.314], [10.07, 3.391, 14.234], [1.328, 6.785, 11.575], [3.66, 8.838, 12.767]]}, "structure_after_r2SCAN": {"cell_angstrom": [10.5, 10.5, 29.0], "elements": "O O Si O O O O Si Si O O Si O O O Si O O Si Si Si O O Si O O O Si O O Si Si O O O O O Si Si O O O Si Si O O Si O O Si O O O O O O O O O Si O Si Si O O O O Si Si O O Si Hf O O O Hf Hf O O O Hf O Hf O Hf Hf O O Hf Hf O O O O Hf O O O O Hf Hf O Hf Hf O O O O O O O O O Hf Hf Hf Hf O O O O O Hf O O Hf O O O O Hf O O O Hf Hf O O O Hf O O O Pr O O O O Pr Pr O O O Pr Pr O Zr O Pr O Zr O O O", "tags": "100010111010110001101101111100110011101101010001000101011110010100001000112212121111212222222122211212122112112211121222122111111112122211221221111111111111111111111", "positions_angstrom": [[1.952, 7.959, 14.175], [0.514, 7.755, 7.884], [7.578, 5.099, 5.922], [5.448, 2.96, 7.276], [3.696, 7.868, 10.308], [6.96, 9.418, 5.705], [5.314, 1.128, 15.683], [9.685, 4.869, 14.018], [3.116, 0.231, 9.459], [1.35, 4.02, 5.338], [3.65, 9.41, 16.236], [0.034, 3.964, 6.322], [2.127, 0.644, 10.698], [6.061, 8.53, 11.496], [3.249, 5.728, 5.568], [6.077, 6.374, 8.176], [7.47, 6.648, 5.348], [10.118, 6.092, 9.864], [7.273, 9.672, 11.501], [3.808, 7.034, 6.332], [6.779, 5.59, 13.59], [5.903, 9.142, 15.121], [5.039, 7.69, 5.503], [6.821, 1.635, 15.113], [9.958, 5.58, 12.577], [7.919, 9.886, 10.042], [7.669, 2.088, 9.882], [5.26, 4.872, 10.817], [6.71, 7.757, 7.609], [0.316, 5.029, 7.514], [7.893, 0.72, 9.108], [1.401, 2.53, 14.45], [4.504, 6.445, 7.706], [2.979, 3.756, 7.409], [6.572, 0.486, 12.076], [4.468, 10.202, 10.192], [10.042, 5.891, 15.202], [4.164, 3.02, 8.233], [0.375, 5.607, 11.244], [8.51, 9.194, 12.47], [4.05, 3.232, 5.085], [2.106, 6.116, 9.116], [5.555, 2.891, 5.67], [4.516, 8.952, 11.214], [9.461, 0.794, 8.516], [3.743, 1.508, 8.642], [9.966, 0.881, 6.986], [2.662, 3.1, 13.598], [0.534, 10.145, 6.674], [2.902, 4.169, 5.818], [2.411, 9.718, 8.413], [6.001, 5.893, 9.722], [6.595, 4.036, 5.158], [6.468, 5.336, 12.031], [0.008, 2.388, 6.71], [5.372, 5.472, 14.451], [6.221, 2.817, 14.23], [3.786, 5.535, 11.318], [1.077, 7.94, 17.506], [0.559, 6.25, 8.524], [9.084, 4.483, 5.756], [5.133, 10.079, 16.218], [1.488, 8.949, 7.328], [4.356, 3.95, 9.518], [8.576, 0.774, 6.176], [6.12, 1.372, 5.495], [6.996, 5.216, 7.457], [7.029, 0.372, 6.431], [2.809, 6.566, 10.504], [2.605, 8.134, 6.442], [6.599, 0.377, 8.055], [6.583, 7.89, 5.984], [2.314, 2.294, 18.142], [3.726, 9.317, 19.954], [7.292, 5.796, 23.65], [2.373, 0.548, 21.844], [5.053, 3.995, 19.481], [3.484, 9.295, 22.126], [9.04, 4.162, 18.076], [10.15, 4.047, 21.645], [3.813, 3.944, 17.743], [0.789, 7.348, 15.595], [8.797, 0.614, 18.197], [10.442, 4.124, 19.539], [4.85, 2.298, 23.614], [2.545, 9.35, 18.195], [0.898, 0.545, 23.231], [4.903, 0.549, 21.65], [10.099, 2.298, 23.605], [3.487, 2.298, 22.134], [8.734, 5.796, 22.122], [10.097, 5.801, 23.601], [7.294, 9.291, 23.65], [3.707, 2.409, 19.948], [2.041, 2.296, 23.658], [6.149, 0.543, 23.235], [4.901, 4.045, 21.65], [8.984, 7.41, 18.112], [1.058, 5.983, 19.518], [7.62, 4.044, 21.843], [5.124, 7.52, 19.552], [6.147, 7.543, 23.228], [1.273, 4.074, 18.002], [6.148, 4.044, 23.236], [8.736, 2.295, 22.127], [9.043, 5.778, 20.051], [3.763, 5.641, 19.863], [2.37, 4.046, 21.844], [7.843, 0.601, 14.398], [10.146, 8.947, 14.688], [10.148, 7.545, 21.638], [7.62, 0.545, 21.84], [1.036, 0.528, 17.743], [6.275, 5.765, 19.929], [7.819, 2.536, 18.298], [0.895, 4.046, 23.233], [7.713, 9.103, 18.271], [3.484, 5.798, 22.128], [2.04, 5.799, 23.652], [10.152, 0.55, 21.643], [3.624, 7.554, 18.182], [4.898, 7.544, 21.644], [7.293, 2.292, 23.654], [5.071, 0.435, 19.534], [9.016, 2.395, 19.997], [0.995, 2.248, 19.679], [10.34, 0.539, 19.539], [5.936, 10.171, 17.639], [6.475, 7.411, 17.994], [2.521, 6.1, 16.021], [6.5, 4.161, 17.969], [0.895, 7.546, 23.225], [9.022, 9.271, 19.953], [2.367, 7.546, 21.833], [4.85, 9.294, 23.6], [8.734, 9.295, 22.12], [7.685, 5.793, 18.512], [6.23, 2.108, 19.449], [7.618, 7.545, 21.833], [2.042, 9.293, 23.65], [10.41, 7.63, 19.507], [10.099, 9.297, 23.595], [4.848, 5.799, 23.605], [8.319, 9.314, 16.375], [1.191, 9.512, 12.723], [3.597, 0.654, 18.129], [7.786, 2.13, 16.326], [0.916, 1.029, 14.014], [5.172, 3.381, 11.611], [4.272, 3.601, 15.287], [4.178, 7.625, 14.503], [7.303, 7.058, 14.003], [2.005, 2.482, 15.973], [1.066, 9.33, 19.681], [9.824, 0.544, 15.951], [7.247, 2.602, 12.01], [1.079, 4.194, 11.078], [7.937, 8.897, 14.4], [6.289, 9.265, 19.863], [2.883, 2.881, 11.237], [8.075, 4.57, 13.947], [2.548, 5.723, 18.051], [10.524, 3.467, 14.26], [1.504, 6.838, 11.502], [3.671, 9.086, 12.598]]}, "notes_on_the_results": {"known_limit": "Where our DFT code holds a lanthanide's 4f shell in the core, it uses pslibrary's PAW files with an added f projector. That projector was set by agreement with VASP, so a repeat in VASP isn't wholly independent. "}, "run_times": ["melt and quench of 2 cells with the learned potential PET-MAD, 64 runs (165 atoms): 2,134 to 5,197 s each on 4 vCPUs (AMD EPYC, Intel Xeon).", "r²SCAN relaxation in our DFT code, 128 runs (165 atoms): 143 to 984 s each on 16 vCPUs (AMD EPYC, Intel Xeon).", "HSE06 single point in our DFT code, 4 runs (165 atoms): 661 to 1,002 s each on 16 vCPUs (AMD EPYC, Intel Xeon)."]}